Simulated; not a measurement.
{"material": "amorphous SiO₂/largely crystalline HfO₂ with an oxide layer of 50% Mg and 50% Sm", "family": "dipole layers between amorphous silica and largely crystalline hafnia", "design": {"dopant": "Mg", "codopant": "Sm", "share": 50}, "added_cations_1e14_per_cm2": {"Mg": 3.63, "Sm": 3.63}, "method": "Learned potentials made this structure. NEP89 quenched the two films, and PET-MAD relaxed them, and then, with every mass set to 25 u, melted the middle of the stack at 5000 K, held it at 3200 K for 4.5 ps, cooled it to 1400 K in 9 ps and then to 100 K, and relaxed it. r²SCAN in our DFT code at 500 eV (PAW, Γ point, dipole correction) then relaxed it for up to 12 steps, towards 0.12 eV/Å. Atoms tagged 0 stayed where the potentials put them, and those tagged 2 moved as one body. The undoped stacks' and crystalline oxides' values were calculated beforehand in our DFT code, with the same PAW files. A threshold shift is the vacuum step of a blank, which is the same stack with a layer of HfO₂, less this stack's. The learned potential is poor for open 4f shells, so it melted Y in place of Sm, and only the DFT relaxation tells the two apart. There Sm is trivalent, with its 4f electrons held in the core, so their levels are left out of the gap.", "check_against_measurements": "This method missed its check: for six elements, differences between mean shifts were 0.32 V off, where 0.25 was allowed and predicting no change gives 0.44. That supports a large change's direction, and not its size. The other quantities are unchecked. No measured shift was compared for Sm.", "limits": "There is no silicon channel, gate metal or fixed charge, and the layer was put at the interface by hand. The potentials have no explicit long-range electrostatics. PET-MAD's energies favour large dipoles more than r²SCAN's do, so it probably exaggerates differences between layers. The slab's free faces can set its gap. The melt's height is fixed by an assumed volume for each oxide, which the added thickness mostly repeats.", "note": "This is one small glass. Its step scatters from glass to glass by 0.6 to 1.2 V, depending on the layer, so only the mean of many is a prediction. A state's shares are as our DFT code divides it among the atoms, and another division would give other shares.", "caution": "Some of these results are doubtful; see the notes after them.", "zero_of_the_shifts": "The blank only adds HfO₂ to HfO₂, which should shift nothing, yet its vacuum step lies 0.26 ± 0.05 V from that of the stack with no layer, for an unknown cause. So the zero of these shifts is unsure by about that much, and those from the blank were mostly more negative than the measured ones.", "threshold_shift_of_all_cells_V": {"mean": -0.436, "standard_error": 0.072, "cells": 128, "mean_from_the_stack_with_no_layer": -0.172}, "r2SCAN": {"vacuum_step_hafnia_less_silica_eV": -1.002, "slab_gap_eV": 3.897, "highest_filled_state_shares": {"Si": 0.0, "O": 0.95, "Hf": 0.05, "Sm": 0.0, "Mg": 0.0}, "lowest_empty_state_shares": {"Si": 0.0, "O": 0.4, "Hf": 0.6, "Sm": 0.0, "Mg": 0.0}, "threshold_shift_V": -0.691, "largest_force_left_eV_per_angstrom": 0.117, "dopants": {"Mg": {"effective_coordination_number": 4.29, "oxygen_bond_angstrom": 1.984, "share_of_its_oxygens_on_Si": 0.65, "share_of_its_oxygens_on_Hf": 0.59}, "Sm": {"effective_coordination_number": 4.96, "oxygen_bond_angstrom": 2.281, "share_of_its_oxygens_on_Si": 0.7, "share_of_its_oxygens_on_Hf": 0.4}}, "Si_O_Si_bridges": 38, "oxygens_on_one_Si": 19, "O_O_bonds": 0}, "structure_from_the_learned_potentials": {"cell_angstrom": [10.5, 10.5, 29.0], "elements": "Si O O O O O Si O O O O O Si Si O Si O O O Si O O O Si O Si Si Si O O Si Si O Si Si Si O O O Si Si O Si O O Si O O O O O Si O Si O O O O Si O Si O Si O O O O O O O O O O O O O O O Hf Hf O O O O O Hf Hf Hf Hf O O O O O O O Hf O Hf Hf O Hf O Hf Hf O O O O O Hf O O O O O O Hf O O O Hf O O Hf Hf O Hf O O Hf O Hf Hf O Hf O O O O O O Hf Hf O Sm O O O O O Sm O Mg Sm O Mg Sm Mg Mg O O", "tags": "110111110011111110000100100001110110001000001000001010101010001011100111111222121221212111212211212222212221112112122112121111122212212211122211111111111111111111", "positions_angstrom": [[9.766, 1.156, 11.855], [6.733, 0.347, 14.697], [5.498, 1.942, 7.887], [3.186, 7.646, 15.202], [8.888, 10.292, 12.198], [3.595, 8.161, 9.91], [2.621, 6.921, 9.498], [7.211, 5.756, 17.685], [8.62, 5.064, 6.788], [3.021, 6.167, 8.094], [2.82, 0.052, 11.62], [6.246, 3.827, 13.032], [4.877, 8.905, 10.527], [4.84, 3.137, 13.146], [3.977, 6.533, 12.969], [9.304, 6.418, 14.517], [5.453, 5.887, 10.834], [2.45, 4.68, 5.885], [6.457, 4.384, 8.117], [3.416, 8.642, 6.349], [3.221, 0.674, 7.527], [7.865, 5.979, 9.481], [1.993, 8.897, 7.145], [6.089, 3.212, 7.065], [9.234, 0.103, 15.367], [8.752, 9.887, 7.41], [2.376, 6.126, 6.579], [6.188, 8.374, 7.9], [5.011, 3.895, 6.062], [3.648, 2.016, 9.999], [4.063, 5.559, 11.681], [4.063, 0.95, 11.132], [9.232, 0.253, 6.11], [6.86, 6.67, 10.553], [7.87, 0.978, 15.721], [0.744, 7.982, 7.671], [3.233, 3.182, 7.88], [9.786, 8.64, 7.582], [1.134, 7.538, 9.206], [7.53, 5.58, 7.904], [8.826, 3.444, 6.689], [0.48, 1.343, 7.728], [0.002, 1.269, 6.168], [3.533, 9.895, 5.318], [2.797, 5.864, 10.703], [3.462, 3.5, 6.281], [7.404, 2.807, 6.218], [4.726, 8.61, 7.282], [8.807, 0.345, 8.729], [3.287, 2.171, 5.374], [9.497, 5.576, 13.199], [3.953, 1.818, 8.429], [0.623, 0.87, 12.81], [2.821, 0.724, 5.921], [3.836, 4.056, 12.233], [9.991, 2.781, 5.761], [4.781, 1.623, 12.425], [9.069, 2.975, 8.231], [4.428, 6.938, 14.463], [6.768, 6.92, 7.482], [9.789, 1.638, 8.788], [0.836, 6.633, 6.741], [1.947, 10.376, 12.984], [7.237, 9.408, 7.236], [4.946, 10.474, 10.126], [10.27, 1.556, 10.33], [9.009, 2.411, 12.411], [3.229, 7.18, 5.668], [1.272, 0.677, 5.407], [7.548, 7.326, 11.783], [4.392, 2.855, 14.718], [6.158, 8.188, 9.587], [4.492, 10.423, 17.284], [6.208, 5.602, 19.911], [0.249, 6.276, 15.379], [10.092, 5.37, 23.632], [2.035, 5.375, 23.672], [7.603, 3.627, 21.864], [0.803, 5.584, 17.227], [0.887, 0.12, 23.252], [0.947, 2.435, 19.382], [10.129, 3.619, 21.675], [2.036, 8.869, 23.672], [8.627, 8.903, 20.045], [4.836, 5.381, 23.613], [0.665, 0.343, 19.661], [3.467, 8.874, 22.137], [9.71, 3.632, 19.436], [2.62, 3.709, 19.123], [9.055, 8.058, 14.451], [4.838, 1.881, 23.615], [3.775, 8.855, 19.928], [10.129, 7.121, 21.676], [4.878, 7.126, 21.655], [2.311, 0.141, 18.582], [9.0, 1.641, 20.043], [8.72, 5.377, 22.16], [2.323, 4.286, 17.134], [8.719, 1.877, 22.159], [0.887, 7.122, 23.254], [7.605, 7.129, 21.864], [6.128, 0.129, 23.247], [4.837, 8.878, 23.611], [6.432, 6.95, 16.375], [0.888, 3.621, 23.254], [2.349, 0.121, 21.854], [4.877, 3.624, 21.659], [9.854, 10.383, 18.251], [1.033, 8.932, 20.122], [8.984, 5.515, 20.094], [6.129, 3.628, 23.247], [0.89, 8.84, 16.167], [3.527, 5.303, 20.038], [7.277, 5.379, 23.676], [3.562, 2.043, 20.027], [2.351, 3.624, 21.857], [10.092, 8.877, 23.631], [7.819, 0.192, 19.222], [6.123, 1.254, 19.542], [2.038, 1.87, 23.671], [6.305, 8.281, 19.458], [6.129, 7.129, 23.244], [9.864, 7.209, 18.173], [4.64, 3.606, 18.118], [4.74, 7.045, 19.506], [7.831, 7.026, 19.177], [7.56, 0.556, 17.266], [3.468, 1.874, 22.14], [7.279, 1.88, 23.682], [7.601, 0.13, 21.865], [5.942, 3.593, 19.602], [7.276, 8.88, 23.677], [3.467, 5.376, 22.139], [4.285, 0.259, 19.283], [2.348, 7.124, 21.852], [8.719, 8.88, 22.158], [9.896, 4.198, 17.472], [7.734, 8.259, 17.15], [1.968, 7.005, 18.225], [4.876, 0.127, 21.658], [10.096, 1.871, 23.628], [10.127, 0.117, 21.673], [0.576, 7.125, 19.78], [9.555, 9.103, 16.781], [7.703, 3.417, 18.761], [2.843, 8.748, 17.242], [4.756, 7.311, 17.495], [4.958, 5.662, 15.347], [1.193, 8.951, 13.151], [7.967, 2.604, 15.574], [5.764, 7.913, 14.579], [4.636, 0.695, 15.244], [8.052, 5.691, 15.314], [4.11, 4.154, 16.256], [8.231, 3.856, 13.628], [2.854, 0.168, 14.272], [1.397, 7.74, 14.602], [7.146, 9.007, 13.089], [9.997, 9.746, 13.744], [8.039, 4.146, 16.894], [0.932, 5.001, 19.384], [5.266, 8.854, 12.044]]}, "structure_after_r2SCAN": {"cell_angstrom": [10.5, 10.5, 29.0], "elements": "Si O O O O O Si O O O O O Si Si O Si O O O Si O O O Si O Si Si Si O O Si Si O Si Si Si O O O Si Si O Si O O Si O O O O O Si O Si O O O O Si O Si O Si O O O O O O O O O O O O O O O Hf Hf O O O O O Hf Hf Hf Hf O O O O O O O Hf O Hf Hf O Hf O Hf Hf O O O O O Hf O O O O O O Hf O O O Hf O O Hf Hf O Hf O O Hf O Hf Hf O Hf O O O O O O Hf Hf O Sm O O O O O Sm O Mg Sm O Mg Sm Mg Mg O O", "tags": "110111110011111110000100100001110110001000001000001010101010001011100111111222121221212111212211212222212221112112122112121111122212212211122211111111111111111111", "positions_angstrom": [[9.981, 1.192, 11.828], [6.996, 0.465, 14.592], [5.498, 1.942, 7.887], [3.37, 7.627, 15.164], [9.125, 10.323, 12.134], [3.624, 8.197, 9.857], [2.633, 6.948, 9.49], [7.453, 5.851, 17.592], [8.62, 5.064, 6.788], [3.021, 6.167, 8.094], [2.988, 0.037, 11.578], [6.339, 3.928, 12.784], [4.903, 8.933, 10.49], [4.963, 3.205, 13.022], [4.138, 6.549, 12.928], [9.514, 6.525, 14.434], [5.456, 5.892, 10.722], [2.45, 4.68, 5.885], [6.457, 4.384, 8.117], [3.416, 8.642, 6.349], [3.221, 0.674, 7.527], [7.905, 5.973, 9.457], [1.993, 8.897, 7.145], [6.089, 3.212, 7.065], [9.48, 0.223, 15.305], [8.752, 9.887, 7.41], [2.376, 6.126, 6.579], [6.188, 8.374, 7.9], [5.011, 3.895, 6.062], [3.691, 2.033, 9.996], [4.11, 5.582, 11.636], [4.195, 0.971, 11.086], [9.232, 0.253, 6.11], [6.879, 6.651, 10.518], [8.118, 1.09, 15.636], [0.744, 7.982, 7.671], [3.233, 3.182, 7.88], [9.786, 8.64, 7.582], [1.142, 7.554, 9.205], [7.53, 5.58, 7.904], [8.826, 3.444, 6.689], [0.48, 1.343, 7.728], [0.002, 1.269, 6.168], [3.533, 9.895, 5.318], [2.809, 5.926, 10.72], [3.462, 3.5, 6.281], [7.404, 2.807, 6.218], [4.726, 8.61, 7.282], [8.807, 0.345, 8.729], [3.287, 2.171, 5.374], [9.71, 5.743, 13.083], [3.953, 1.818, 8.429], [0.847, 0.92, 12.763], [2.821, 0.724, 5.921], [3.869, 4.073, 12.168], [9.991, 2.781, 5.761], [4.939, 1.664, 12.348], [9.069, 2.975, 8.231], [4.628, 6.982, 14.405], [6.768, 6.92, 7.482], [9.789, 1.638, 8.788], [0.836, 6.633, 6.741], [2.142, 10.397, 12.955], [7.237, 9.408, 7.236], [5.045, 10.494, 10.049], [10.383, 1.569, 10.278], [9.232, 2.444, 12.393], [3.229, 7.18, 5.668], [1.272, 0.677, 5.407], [7.578, 7.278, 11.75], [4.577, 2.972, 14.606], [6.19, 8.188, 9.575], [4.798, 10.478, 17.288], [6.457, 5.691, 19.815], [0.442, 6.341, 15.298], [10.361, 5.459, 23.546], [2.304, 5.464, 23.585], [7.872, 3.716, 21.777], [1.029, 5.64, 17.133], [1.156, 0.209, 23.166], [1.196, 2.525, 19.31], [10.399, 3.708, 21.588], [2.305, 8.958, 23.585], [8.915, 8.98, 19.96], [5.106, 5.47, 23.527], [0.876, 0.439, 19.567], [3.737, 8.963, 22.05], [9.952, 3.712, 19.351], [2.855, 3.794, 19.035], [9.235, 8.16, 14.421], [5.107, 1.97, 23.528], [4.007, 8.935, 19.838], [10.398, 7.21, 21.589], [5.147, 7.215, 21.568], [2.572, 0.326, 18.53], [9.256, 1.702, 19.944], [8.989, 5.466, 22.073], [2.547, 4.348, 17.044], [8.989, 1.966, 22.072], [1.157, 7.211, 23.167], [7.874, 7.218, 21.777], [6.397, 0.218, 23.16], [5.106, 8.968, 23.524], [6.671, 7.055, 16.298], [1.158, 3.71, 23.167], [2.618, 0.21, 21.767], [5.146, 3.714, 21.572], [10.083, 10.464, 18.141], [1.306, 9.021, 19.945], [9.251, 5.614, 20.006], [6.399, 3.717, 23.16], [1.075, 8.909, 16.041], [3.784, 5.376, 19.948], [7.546, 5.468, 23.59], [3.858, 2.178, 19.952], [2.621, 3.714, 21.77], [10.362, 8.967, 23.544], [8.057, 0.255, 19.115], [6.386, 1.344, 19.466], [2.308, 1.96, 23.585], [6.553, 8.37, 19.405], [6.399, 7.218, 23.157], [10.095, 7.28, 18.054], [4.899, 3.685, 18.001], [4.983, 7.129, 19.428], [8.056, 7.1, 19.105], [7.773, 0.676, 17.172], [3.738, 1.963, 22.053], [7.549, 1.97, 23.595], [7.87, 0.22, 21.778], [6.166, 3.668, 19.516], [7.546, 8.969, 23.591], [3.737, 5.465, 22.052], [4.538, 0.357, 19.246], [2.618, 7.213, 21.765], [8.988, 8.969, 22.071], [10.126, 4.264, 17.389], [7.933, 8.379, 17.109], [2.203, 7.031, 18.155], [5.145, 0.216, 21.571], [10.366, 1.96, 23.541], [10.397, 0.207, 21.586], [0.788, 7.21, 19.674], [9.762, 9.163, 16.692], [7.939, 3.512, 18.702], [3.037, 8.863, 17.218], [5.013, 7.383, 17.428], [5.228, 5.723, 15.26], [1.38, 8.98, 13.086], [8.173, 2.716, 15.497], [5.913, 8.021, 14.527], [4.876, 0.795, 15.229], [8.259, 5.808, 15.224], [4.333, 4.25, 16.17], [8.356, 3.999, 13.501], [3.044, 0.188, 14.242], [1.614, 7.766, 14.519], [7.302, 9.106, 12.986], [10.206, 9.8, 13.711], [8.261, 4.224, 16.836], [1.166, 5.076, 19.289], [5.306, 8.899, 11.998]]}, "notes_on_the_results": {"known_limit": "Where our DFT code holds a lanthanide's 4f shell in the core, it uses pslibrary's PAW files with an added f projector. That projector was set by agreement with VASP, so a repeat in VASP isn't wholly independent. "}, "run_times": ["melt and quench of 2 cells with the learned potential PET-MAD, 64 runs (162 atoms): 2,073 to 5,385 s each on 4 vCPUs (AMD EPYC, Intel Xeon).", "r²SCAN relaxation in our DFT code, 128 runs (162 atoms): 126 to 837 s each on 16 vCPUs (AMD EPYC, Intel Xeon).", "HSE06 single point in our DFT code, 4 runs (162 atoms): 454 to 574 s each on 16 vCPUs (AMD EPYC)."]}